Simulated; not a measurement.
{"formula": "CrSi2", "space_group": "P6_222", "property": "point defect", "of": {"defect": "B on Si's site"}, "method": {"name": "HSE06 supercell at one k-point, with the atoms held where r²SCAN left them after a search in PBEsol, and corrected for its size", "program": "VASP 6.6.1, with our DFT code for the band gap and the permittivities, and pydefect 0.10.1 for the correction", "known_error": "Only two deep acceptors' levels were checked, which were 0.06 and 0.13 eV deeper than measured."}, "notes": ["Charges from +1 to −1 were calculated, in a supercell of 72 atoms whose images lie 9.9 Å apart. There, at one mean-value k-point, away from Γ, VASP relaxed six defect structures with PBEsol, and then, with r²SCAN, the best at each charge that the defect held. A relaxation stops, often at its first step in the second functional, once it is predicted to gain under 4 meV more in the first or 8 meV in the second, and that gain is counted. One that runs out of steps may have up to 50 meV left. The size correction (after Kumagai and Oba) uses a static permittivity of 49 to 56 by axis.", "Only the nearest neighbours are listed, so longer bonds may be left out.", "The remaining notes are on the crystal's structure and ground state.", "A real form can lie above another if it is made at high pressure or temperature. DFT can also misrank two forms, as r²SCAN puts rutile above anatase, and hcp Co above bcc.", "r²SCAN puts the magnetic metals Cr, Fe and Co too low in energy beside many of their compounds, so one that has been made can seem unstable, most of all where that element is among its competing phases.", "In an intermetallic compound, boride, carbide or silicide of a transition metal, the gap in r²SCAN can be too wide as well as too narrow."], "caution": "Some of these results are doubtful; see the notes after them.", "structure": {"cell": {"a": 4.365, "c": 6.314}, "sites": [["Cr", "3c", 0.5, 0, 0], ["Si", "6i", 0.1662, 0.3324, 0]], "relaxed_in": "r²SCAN", "starting_structure": "a measured one from the Crystallography Open Database"}, "values": {"host_band_gap_eV": 1.38, "stable_charges": [0, -1], "transition_levels": [{"charges": "0/-1", "above_valence_band_eV": null, "below_conduction_band_eV": null}]}, "ground_state": {"method": "r²SCAN", "program": "our DFT code", "energy_above_hull_meV_per_atom": 21, "magnetic_order": "none"}, "notes_on_the_results": {"notes": ["VASP then ran HSE06 on two of the defect's structures and on the perfect cell, with the atoms held. Those are the states that were stable in r²SCAN or might become so, and the hybrid hasn't tested any other charge. The valence-band top is the perfect cell's highest level, moved by r²SCAN's step from its k-point to the true top, and the gap of 1.4 eV is HSE06's by our DFT code.", "A carrier is widely spread in the hybrid. In so small a cell its exchange with itself and the size correction then make its level too deep, so that isn't settled. In our tests such acceptors came out 0.15 to 0.35 eV deeper than measured.", "As the Fermi level rises through the gap, the defect's charge goes from 0 to −1. (0/−1) isn't settled, and came out 0.33 eV above the valence-band top and 1.05 eV below the conduction-band bottom. No positive state was found to be stable in the gap.", "Counting from the valence-band top, the study from r²SCAN's energies, in the same gap, has (0/−1) not settled.", "At a charge of −1, it has 5 Si at 2.32 to 2.43 Å and 5 Cr at 2.41 to 2.53 Å, where Si had 5 Cr at 2.45 to 2.52 Å and 5 Si at 2.45 to 2.52 Å. At a charge of 0, with one unpaired electron and 37% of the atoms' spin on one Cr, it has 5 Si at 2.32 to 2.44 Å and 5 Cr at 2.41 to 2.52 Å, where Si had 5 Cr at 2.45 to 2.52 Å and 5 Si at 2.45 to 2.52 Å.", "At a charge of 0 a carrier has a wide orbital, which in so small a cell gains up to 0.16 eV too much by exchange with itself, so it may be bound that much less.", "Not every starting structure settled in the search for a distortion that traps a hole at a charge of −1, so a lower state at a charge of 0 may have been missed.", "The remaining notes are on the crystal's structure and ground state.", "The crystal lies 21 meV per atom above another structure of this formula, one from the Materials Project in space group I4/mmm."]}, "run_times": {"this_property": ["Our DFT code, r²SCAN single point (9 atoms, 108 k-points): 5 s on 4 vCPUs (AMD EPYC).", "Our DFT code, HSE06 single point with band energies (9 atoms, 180 k-points, bands at 2 k-points): 39 s on 16 vCPUs (AMD EPYC).", "Our DFT code, r²SCAN single point with band energies (9 atoms, 245 k-points, bands at 4 k-points): 5 s on 4 vCPUs (AMD EPYC).", "Our DFT code, r²SCAN DFPT Γ-point phonons, permittivity and Born charges with their ground state (9 atoms, 486 k-points, 486-point k-mesh for the density and further k-points of its own for the field's response): 30 s on 16 vCPUs (AMD EPYC).", "pydefect, finite-size charge corrections, 6 runs: 2 s each on 4 vCPUs (AMD EPYC), summing to 12 s.", "Its runs, timed or not, include those on the perfect crystal, and the semilocal search for the defect's structures."]}}